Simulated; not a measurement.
{"formula": "Mg2TiSnO6", "space_group": "R3", "property": "dielectric response", "method": {"name": "r²SCAN perturbation theory, at 0 K", "program": "dft", "known_error": "In our tests against measurements, in r²SCAN, electronic permittivities under 5, in transition metals' compounds, were typically 10% off (4 crystals), and static ones under 20 were 4% off (85, mostly measured at room temperature)."}, "notes": ["The indices and the reflectance, at normal incidence, hold well below the gap and above the vibrations, and the polarisability is by Clausius and Mossotti's relation. A single permittivity is a mean over directions, and the single index and the reflectance follow from the mean electronic permittivity. The principal indices are listed lowest first, and the birefringence is their spread.", "Tensors have x along a and y in the plane of a and b, and a Born tensor is that of the atom at its site's listed position, with a row for each direction of the field. An element's sites are numbered in the structure's order.", "The listed frequencies are harmonic, at Γ and transverse, with each degenerate set given once. Stability away from Γ wasn't calculated.", "The static permittivity is for a cell that keeps its shape, so it leaves out any part from a piezoelectric strain.", "The values leave out spin–orbit coupling.", "The remaining notes are on the crystal's structure and ground state.", "In a wide-gap oxide of Ti, V, Nb, Ta, Mo or W, the gap in r²SCAN is typically 0 to 15% below the measured edge of absorption, by our tests."], "values": {"static_permittivity": 17.0, "electronic_permittivity": 4.29, "ionic_permittivity": 12.7, "refractive_index": 2.07, "principal_refractive_indices": [2.057, 2.078, 2.078], "birefringence": 0.021, "reflectance_below_the_gap": 0.122, "electronic_polarisability_Å3_per_formula_unit": 13.3, "static_permittivity_tensor": [[16.2, 0, 0], [0, 16.2, 0], [0, 0, 18.5]], "electronic_permittivity_tensor": [[4.32, 0, 0], [0, 4.32, 0], [0, 0, 4.23]], "born_charges_e": [{"site": "Mg1", "mean": 2.12, "tensor": [[2.07, 0.3, 0], [-0.3, 2.07, 0], [0, 0, 2.22]]}, {"site": "Mg2", "mean": 2.05, "tensor": [[2.21, -0.19, 0], [0.19, 2.21, 0], [0, 0, 1.73]]}, {"site": "Ti", "mean": 5.26, "tensor": [[5.38, 0.76, 0], [-0.76, 5.38, 0], [0, 0, 5.03]]}, {"site": "Sn", "mean": 4.6, "tensor": [[4.52, -0.81, 0], [0.81, 4.52, 0], [0, 0, 4.75]]}, {"site": "O1", "mean": -2.41, "tensor": [[-1.8, 0.37, 0.3], [0.38, -3.2, -1.0], [0.41, -1.05, -2.24]]}, {"site": "O2", "mean": -2.26, "tensor": [[-2.57, 0.15, -0.72], [0.19, -1.89, 0.37], [-0.7, 0.4, -2.34]]}], "infrared_active_frequencies_cm-1": [214, 242, 265, 283, 301, 308, 323, 371, 398, 424, 424, 452, 474, 531, 533, 571, 637, 739], "permittivity_that_each_adds": [0.33, 1.91, 2.23, 1.48, 0.36, 1.48, 0.01, 0.83, 0.0, 0.11, 1.91, 0.09, 0.8, 0.45, 0.01, 0.51, 0.19, 0.0], "other_optical_frequencies_cm-1": [], "highest_polar_longitudinal_frequency_cm-1": 772}, "structure": {"cell": {"a": 5.155, "c": 13.848}, "sites": [["Mg", "3a", 0, 0, 0], ["Mg", "3a", 0, 0, 0.4967], ["Ti", "3a", 0, 0, 0.209], ["Sn", "3a", 0, 0, 0.7086], ["O", "9b", 0.0378, 0.3447, 0.2716], ["O", "9b", 0.042, 0.6754, 0.7741]], "relaxed_in": "r²SCAN", "starting_structure": "a calculated one from the Alexandria database"}, "ground_state": {"method": "r²SCAN", "program": "dft", "energy_above_hull_meV_per_atom": 30, "magnetic_order": "none"}, "notes_on_the_results": {"notes": ["Of the 12.7 that the ions add to the mean permittivity, 2.23 comes from the vibration at 265 cm⁻¹ (kinetic energy 33% Mg, 29% O and 29% Ti), 1.91 from that at 242 cm⁻¹ (42% Sn, 34% O and 18% Ti) and 1.91 from that at 424 cm⁻¹ (58% O and 38% Mg). The lowest vibration that adds 0.1 or more is at 214 cm⁻¹ (39% Sn, 33% Mg, 17% O and 10% Ti), and adds 0.33. The polar vibrations' mean frequency, weighted by what each adds and taken over inverse squares, is 307 cm⁻¹.", "The lowest optical vibration's kinetic energy is 39% Sn, 33% Mg, 17% O and 10% Ti, and the highest one's 99% O."]}, "run_times": {"this_property": ["r²SCAN DFPT Γ-point phonons, permittivity and Born charges with their ground state (10 atoms, 98 k-points, further k-points of its own for the field's response): 14 s on 16 vCPUs (AMD EPYC)."]}}